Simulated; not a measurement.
{"formula": "Ba3PtAl10O20", "space_group": "C2/m", "property": "electric field gradients and quadrupole couplings", "method": {"name": "r²SCAN", "program": "dft", "known_error": "In our tests on 74 crystals, 83 quadrupole couplings of various elements lay typically 10% from the measured ones, and within 25% four times in five, though small ones can be far off."}, "notes": ["The gradients are for atoms at rest. Vzz is the tensor's principal value of largest size. A coupling is the size of eQVzz/h, for the isotope's tabulated quadrupole moment Q (Stone, IAEA, INDC(NDS)-0833, 2021). A site's number counts its element's sites in the structure's order.", "Spin–orbit coupling is left out, which can move the gradients at and beside Pt. In our tests it moved some heavy elements' by next to nothing, and Bi's in Bi₂Se₃ by over half.", "The remaining notes are on the crystal's structure and ground state.", "In our tests on compounds of Rh, Ir, Pd, Pt or Au with oxygen or a halogen, the gap in r²SCAN was typically 30 to 50% narrower than HSE06's, which may itself be too wide."], "caution": "Some of these results are doubtful; see the notes after them.", "structure": {"cell": {"a": 15.602, "b": 11.342, "c": 5.053, "beta": 108.05}, "sites": [["Ba", "2a", 0, 0, 0], ["Ba", "4i", 0.2771, 0, 0.2565], ["Pt", "2b", 0, 0.5, 0], ["Al", "4h", 0, 0.3642, 0.5], ["Al", "8j", 0.1358, 0.2862, 0.1639], ["Al", "8j", 0.1471, 0.1399, 0.6602], ["O", "4i", 0.1068, 0, 0.5323], ["O", "4i", 0.4361, 0, 0.5933], ["O", "8j", 0.0702, 0.3741, 0.8804], ["O", "8j", 0.0856, 0.2549, 0.4328], ["O", "8j", 0.1382, 0.1515, 0.9976], ["O", "8j", 0.2385, 0.3562, 0.3082]], "relaxed_in": "r²SCAN", "starting_structure": "a guess, made by putting other elements into another crystal's structure, and relaxing or resizing it with learned potentials"}, "values": {"sites": {"Ba1": {"Vzz_1e21_V_per_m2": -14.4, "asymmetry": 0.49, "isotope": "137Ba", "quadrupole_coupling_size_MHz": 82.1, "highest_NQR_line_MHz": 42.7}, "Ba2": {"Vzz_1e21_V_per_m2": -13.3, "asymmetry": 0.36, "isotope": "137Ba", "quadrupole_coupling_size_MHz": 75.6, "highest_NQR_line_MHz": 38.6}, "Pt": {"Vzz_1e21_V_per_m2": null}, "Al1": {"Vzz_1e21_V_per_m2": -0.6, "asymmetry": 0.17, "Vzz_axis": "towards a neighbouring O", "isotope": "27Al", "quadrupole_coupling_size_MHz": 2.12, "highest_NQR_line_MHz": 0.632}, "Al2": {"Vzz_1e21_V_per_m2": -1.82, "asymmetry": 0.59, "Vzz_axis": "at 19° to its shortest bond (to O)", "isotope": "27Al", "quadrupole_coupling_size_MHz": 6.44, "highest_NQR_line_MHz": 1.82}, "Al3": {"Vzz_1e21_V_per_m2": 0.55, "asymmetry": 0.69, "Vzz_axis": "towards a neighbouring O", "isotope": "27Al", "quadrupole_coupling_size_MHz": 1.94, "highest_NQR_line_MHz": 0.539}, "O1": {"Vzz_1e21_V_per_m2": 3.61, "asymmetry": 0.28, "isotope": "17O", "quadrupole_coupling_size_MHz": 2.23, "highest_NQR_line_MHz": 0.66}, "O2": {"Vzz_1e21_V_per_m2": 10.1, "asymmetry": 0.57, "isotope": "17O", "quadrupole_coupling_size_MHz": 6.26, "highest_NQR_line_MHz": 1.78}, "O3": {"Vzz_1e21_V_per_m2": 9.34, "asymmetry": 0.89, "isotope": "17O", "quadrupole_coupling_size_MHz": 5.78, "highest_NQR_line_MHz": 1.56}, "O4": {"Vzz_1e21_V_per_m2": -4.61, "asymmetry": 0.25, "isotope": "17O", "quadrupole_coupling_size_MHz": 2.86, "highest_NQR_line_MHz": 0.847}, "O5": {"Vzz_1e21_V_per_m2": 2.76, "asymmetry": 0.69, "isotope": "17O", "quadrupole_coupling_size_MHz": 1.71, "highest_NQR_line_MHz": 0.476}, "O6": {"Vzz_1e21_V_per_m2": 3.73, "asymmetry": 0.33, "isotope": "17O", "quadrupole_coupling_size_MHz": 2.31, "highest_NQR_line_MHz": 0.678}}}, "ground_state": {"method": "r²SCAN", "program": "dft", "energy_above_hull_meV_per_atom": 0, "magnetic_order": "none"}, "notes_on_the_results": {"notes": ["In 10²¹ V/m², Vzz comes out as −6.12 (asymmetry 0.47) at Pt. That isn't given as a value, since it's what is left of large parts that cancel, on which our codes have disagreed.", "By Löwdin's projections, Al1's p orbital along the axis of Vzz holds 0.42 electrons, and the two across it 0.42 each on average; Al2's p orbital along the axis of Vzz holds 0.42 electrons, and the two across it 0.40 each on average; Al3's p orbital along the axis of Vzz holds 0.41 electrons, and the two across it 0.40 each on average. These counts move charge from anions to cations, so they compare only between sites with like neighbours, and to about 0.03 electron. In our tests an imbalance of under 0.2 electron followed the gradient poorly.", "Where the asymmetry is near 1, Vzz's sign and axis say little."]}, "run_times": {"this_property": ["r²SCAN single point with electric field gradients (34 atoms, 96 k-points): 10 s on 16 vCPUs (AMD EPYC).", "r²SCAN single point (34 atoms, 96 k-points): 18 s on 16 vCPUs (AMD EPYC).", "Together these used 7.5 vCPU-minutes."]}}